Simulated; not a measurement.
{"defect": "interstitial H", "place": "2.4 Å into the amorphous SiO₂ from interface 1, amorphous La₂O₃ under amorphous SiO₂", "stack": "amorphous La₂O₃ on amorphous SiO₂", "series": ["interstitial H in a stack of amorphous La₂O₃ on amorphous SiO₂, by its depth at interface 1, amorphous La₂O₃ under amorphous SiO₂"], "model": "The clean cell has 195 atoms and is 11.0 × 11.0 Å in the plane. It repeats 13 Å of amorphous La₂O₃ and 13 Å of amorphous SiO₂, with no vacuum. The periodic stack has 13 Å of amorphous La₂O₃ and 13 Å of amorphous SiO₂, with two abrupt interfaces and no hydrogen. Both glasses were melted and quenched together, with walls to keep their cations from mixing, on the learned potential NEP89, and then annealed on the learned potential PET-MAD, while a restraint kept the layers from polarising along the normal. This one was chosen from 8 that r²SCAN relaxed, by their energies, gaps, built-in fields and odd coordinations. r²SCAN aged it by keeping whichever of 280 local disturbances lowered it, and relaxed its atoms and its period at a fixed area. It is one model of many possible local structures.", "method": "Plane-wave PAW DFT in our DFT code, with waves that fade out about a cutoff of 510 eV and end at 561, the one k-point (¼, ¼, ¼) and 0.01 eV of Gaussian smearing. The meta-GGA r²SCAN and the screened hybrid HSE06 each relaxed all the atoms, at a fixed lattice. The learned potential PET-MAD, which knows no charge, relaxed 72 starts near this site and proposed 32 forms. Rough neutral single points, and then the relaxed states' orbitals, suggested which charges could be stable with the Fermi level between about -1.6 and 5.5 eV on HSE06's scale below. No charge past ±4 was tried, nor past ±2 in a cell that differs from the clean one only by an O atom or an added H. r²SCAN relaxed the likeliest forms, and some that were built by rule, with the charge +1, 0 or −1. In each charge that it held, it also relaxed any new form among the lowest two that another learned potential found from those forms and 32 or more distortions. That search had two rounds, whose starts and forms are counted together, repeats included. The second had more and other distortions, and handed up to twice as many forms to r²SCAN. HSE06 relaxed the lowest of them and further starts, with the charge +1, 0 or −1. Each charge's lowest state was then solved again, in every functional, with a free spin and a search for lower electronic states. A charge counts only if it stays at the defect. Its periodic images are removed by this study's own solution of Komsa and Pasquarello's model, with a Gaussian charge and a fitted dipole between layers of calculated permittivity, lined up at the far atoms. As a check, HSE06 relaxed each state again in a cell of twice the area, without that search. A layer's band edges are calculated apart, in the same functional on a k-mesh, and lined up by the potential at its inner atoms. They are the bulk material's, and lack a thin layer's confinement, though a monolayer's are those of the lone sheet. A crystal's have r²SCAN's shift from spin–orbit coupling, which nothing else has, and a glass's lie in the tails of its bands. No energy has vibrations or temperature.", "known_errors": "Against 10 measured levels of dangling bonds at Si and SiC under SiO₂, HSE06 was 0.58 eV off on average (28% of the gap). That failed our check, as it did no better between like cases than predicting no change. On Si its +1/0 levels were on average 0.31 eV too low (28%), and its 0/−1 levels 0.13 eV too high (12%). On SiC those of a C adatom over a second-layer C, which may not be the measured centre, were 2.01 eV too high (62%). Against 46 measured levels of main-group defects in bulk crystals, placed in the middle of such stacks' channels, HSE06 gave a value for 43, and was 0.13 eV off on average (7% of the gap). That missed our marks, but beat predicting no change between like cases. Against 24 measured levels of transition metals placed likewise, HSE06 was 0.18 eV off on average (13% of the gap). That passed our check. Against 9 measured levels in insulators, which are less surely assigned, HSE06 gave a value for 7, and was 0.54 eV off on average (8% of the insulator's calculated gap), mostly too low. That missed our marks, but beat predicting no change between like cases. Against 36 measured valence offsets at insulators, HSE06 was 0.73 eV off on average (36% of their size), mostly too low. That missed our marks, but beat predicting no change between like cases. HSE06's isotropic hyperfine couplings were a median of 22% from 9 measured ones. That missed our marks, but beat predicting no change between like cases. A 4×4 k-mesh moved r²SCAN's formation energies of seven defects by up to 0.03 eV (about 1%) in a stack on Si that is 12 Å wide, and a Si vacancy's by 0.18 eV (about 5%) in one of 11 Å. The search for forms had one round unless the method says two, and it can miss a lower one, above all in a glass. After one round, a harder search put some charge over 0.1 eV lower in r²SCAN in 18 of 70 random defects, by 0.55 eV on average (19% of those formation energies) and up to 1.3. After two, a third round did so in 8 of 50 others, by 0.47 eV on average (23% of those formation energies) and up to 1.0. A state with fewer than two unpaired electrons had our DFT code's light search for lower electronic states, and its standard one lowered none of 180 such states. In 139 defects, VASP's r²SCAN levels on the same structures differed by 0.02 eV on average (0.8% of the first layer's HSE06 gap).", "notes": ["In HSE06's charge −1 the stack has rebonded well beyond the defect, and an atom over 5 Å away has moved by over 1 Å. Its energy and levels include that rearrangement.", "In HSE06's charge −1 the atoms that have moved or rebonded reach nearly or right across the cell, so that form may need its own periodic images. ", "The defect may have further levels in its own layer's wider gap, since a charge whose orbital lies in the bands of amorphous La₂O₃ can't be kept on it here."], "conventions": "Edges, levels and orbitals count from each functional's own valence edge of amorphous La₂O₃, where that layer comes nearest to the defect. A formation energy has the Fermi level there, and exchanges atoms with H₂ molecules. Atoms keep their numbers in the clean stack. The near atoms' places count from the defect's centre, with z across the layers. Each is at its periodic image nearest that, so a bond may cross the cell's edge. An IAO charge is an atom's charge in our DFT code's intrinsic atomic orbitals. A distortion includes any shift of whole layers against each other, which so small a cell can exaggerate.", "band_edges_eV": {"HSE06": {"amorphous La₂O₃": {"valence": 0.0, "conduction": 4.72}, "amorphous SiO₂": {"valence": -2.03, "conduction": 5.44}}, "HISS": {"amorphous La₂O₃": {"valence": 0.0, "conduction": 5.35}, "amorphous SiO₂": {"valence": -2.31, "conduction": 6.24}}, "TASK": {"amorphous La₂O₃": {"valence": 0.0, "conduction": 4.85}, "amorphous SiO₂": {"valence": -2.09, "conduction": 6.41}}, "r²SCAN": {"amorphous La₂O₃": {"valence": 0.0, "conduction": 3.73}, "amorphous SiO₂": {"valence": -1.84, "conduction": 4.52}}}, "lowest held charges as the Fermi level rises through the gap of amorphous La₂O₃": {"HSE06": ["+1", "−1"], "HISS": ["+1", "−1"], "TASK": ["+1", "−1"], "r²SCAN": ["+1", "−1"]}, "charge_transition_levels": [{"charges": "+1/0", "eV": {"HSE06": 3.74, "HISS": 4.15, "TASK": 3.28, "r²SCAN": 2.88}, "against amorphous La₂O₃": {"in the gap": ["HSE06", "HISS", "TASK", "r²SCAN"]}, "in_HSE06": {"both_charges_can_be_the_lowest": false, "note": "The two charges differ in their bonds, so the distortion and any relaxation energy include that rebonding, which may have a barrier.", "from the edges of amorphous La₂O₃, eV": {"over_valence": 3.74, "under_conduction": 0.99}, "from the edges of amorphous SiO₂, eV": {"over_valence": 5.77, "under_conduction": 1.71}, "eV in a cell of twice the area": 3.75}}, {"charges": "+1/−1", "eV": {"HSE06": 2.68, "HISS": 3.15, "TASK": 2.39, "r²SCAN": 1.94}, "against amorphous La₂O₃": {"in the gap": ["HSE06", "HISS", "TASK", "r²SCAN"]}, "in_HSE06": {"both_charges_can_be_the_lowest": true, "mass_weighted_distortion_angstrom_root_u": 15.2, "note": "The two charges differ in their bonds, so the distortion and any relaxation energy include that rebonding, which may have a barrier.", "from the edges of amorphous La₂O₃, eV": {"over_valence": 2.68, "under_conduction": 2.04}, "from the edges of amorphous SiO₂, eV": {"over_valence": 4.71, "under_conduction": 2.76}}}, {"charges": "0/−1", "eV": {"HSE06": 1.62, "HISS": 2.15, "TASK": 1.51, "r²SCAN": 1.01}, "against amorphous La₂O₃": {"in the gap": ["HSE06", "HISS", "TASK", "r²SCAN"]}, "in_HSE06": {"both_charges_can_be_the_lowest": false, "mass_weighted_distortion_angstrom_root_u": 14.8, "note": "The two charges differ in their bonds, so the distortion and any relaxation energy include that rebonding, which may have a barrier.", "from the edges of amorphous La₂O₃, eV": {"over_valence": 1.62, "under_conduction": 3.1}, "from the edges of amorphous SiO₂, eV": {"over_valence": 3.65, "under_conduction": 3.82}, "at the fixed atoms of charge 0": {"vertical_level_eV": 4.13, "relaxation_energy_eV": 2.51}}}], "U = E(q+1) + E(q−1) − 2E(q), in eV, by q": {"0": {"HSE06": -2.12, "HISS": -2.0, "TASK": -1.76, "r²SCAN": -1.87}}, "charge_states": [{"charge": "+1", "formation_energy_eV": {"HSE06": -1.42, "HISS": -1.85, "r²SCAN": -0.65}, "in_HSE06": {"net_spin_moment_mu_B": 0, "atoms": [{"atom": "H196", "bonds_angstrom": {"O183": 0.97}, "iao_charge": 0.46}], "new_bonds_angstrom": {"O183–H196": 0.97}, "largest_move_of_a_host_atom_angstrom": {"within 5 Å": 0.18, "beyond": 0.15}, "included_correction_for_periodic_images_eV": 0.09, "near_atoms_angstrom": {"H196": [-0.86, -2.01, 0.87], "O77": [-0.88, 0.21, 2.41], "O183": [-1.05, -2.43, 0.01], "O43": [1.22, 1.7, 1.62], "O38": [1.41, -2.32, -0.73], "La5": [0.1, 0.07, -2.83], "O78": [-2.16, 1.94, -0.66], "O165": [-2.95, -0.48, -0.01], "Si123": [0.51, 0.94, 2.86], "Si125": [-2.39, -1.71, -0.91], "O186": [-1.84, -1.11, -2.28], "O181": [0.04, 2.5, -2.12], "O180": [2.66, -0.48, -1.94], "Si102": [0.22, -3.4, -0.8], "Si110": [-3.46, 0.96, -0.62], "O130": [1.55, -0.2, 3.31], "Si106": [-1.33, 3.07, -1.51]}}, "change of HSE06's formation energy in a cell of twice the area, eV": -0.01, "higher_forms_without_the_electronic_search": {"r²SCAN": [{"eV_higher": 0.13, "net_spin_moment_mu_B": 0, "new_bonds_angstrom": {"O78–H196": 0.98}}, {"eV_higher": 0.2, "net_spin_moment_mu_B": 0, "new_bonds_angstrom": {"La8–O81": 2.89, "La31–O89": 2.57, "O64–Si102": 1.76, "O183–H196": 0.96}, "broken_bonds_angstrom": {"La8–O168": 3.27, "La19–O177": 3.24, "Si102–O183": 3.01}}, {"eV_higher": 0.78, "net_spin_moment_mu_B": 0, "new_bonds_angstrom": {"O130–H196": 0.97}}]}}, {"charge": "0", "formation_energy_eV": {"HSE06": 2.32, "HISS": 2.3, "r²SCAN": 2.22}, "in_HSE06": {"net_spin_moment_mu_B": 1, "atoms": [{"atom": "H196", "bonds_angstrom": {"La5": 2.796}, "iao_charge": 0.06}], "new_bonds_angstrom": {"La5–H196": 2.8}, "largest_move_of_a_host_atom_angstrom": {"within 5 Å": 0.03, "beyond": 0.03}, "hirshfeld_spins": {"H196": 0.74}, "hyperfine_couplings_MHz": [{"atom": "H196", "isotope": "H-1", "isotropic": 1439.9, "principal_values": [1437.0, 1438.3, 1444.3]}, {"atom": "La5", "isotope": "La-139", "isotropic": 15.4, "principal_values": [-5.0, -4.5, 55.8]}, {"atom": "O77", "isotope": "O-17", "isotropic": -13.7, "principal_values": [-17.5, -11.9, -11.8]}, {"atom": "O43", "isotope": "O-17", "isotropic": -9.9, "principal_values": [-13.7, -8.0, -8.0]}], "localised_orbitals": [{"eV": 4.16, "spin": "down", "filling": 0.0, "share_on_the_near_atoms": 0.94, "largest_shares": {"H196": 0.69}}], "included_correction_for_periodic_images_eV": 0.0, "near_atoms_angstrom": {"H196": [0.0, 0.0, 0.0], "O77": [-0.92, 0.32, 2.41], "O43": [1.22, 1.75, 1.65], "O183": [-1.07, -2.5, -0.16], "La5": [0.07, 0.03, -2.79], "O38": [1.4, -2.38, -0.89], "O78": [-2.16, 1.91, -0.69], "O165": [-2.97, -0.53, -0.08], "Si123": [0.49, 0.98, 2.86], "Si125": [-2.33, -1.79, -0.94], "O186": [-1.9, -1.1, -2.36], "O181": [0.04, 2.49, -2.14], "O180": [2.68, -0.49, -1.97], "Si102": [0.12, -3.39, -0.87], "O130": [1.51, -0.18, 3.31], "Si110": [-3.46, 0.92, -0.64], "Si106": [-1.34, 3.05, -1.51]}}, "change of HSE06's formation energy in a cell of twice the area, eV": 0.0, "higher_forms_without_the_electronic_search": {"HSE06": [{"eV_higher": 0.03, "net_spin_moment_mu_B": 1}], "r²SCAN": [{"eV_higher": 0.05, "net_spin_moment_mu_B": 1}, {"eV_higher": 0.32, "net_spin_moment_mu_B": 1, "new_bonds_angstrom": {"La5–O165": 2.91, "Si110–O183": 1.62, "O165–H196": 0.97}, "broken_bonds_angstrom": {"Si102–O183": 4.89, "Si110–O165": 3.66}}, {"eV_higher": 0.39, "net_spin_moment_mu_B": 1, "new_bonds_angstrom": {"O183–H196": 0.96}, "broken_bonds_angstrom": {"Si125–O183": 3.14}}]}}, {"charge": "−1", "formation_energy_eV": {"HSE06": 3.94, "HISS": 4.45, "r²SCAN": 3.23}, "in_HSE06": {"net_spin_moment_mu_B": 0, "atoms": [{"atom": "H196", "bonds_angstrom": {"Si102": 1.481}, "iao_charge": -0.19}, {"atom": "La16", "bonds_angstrom": {"O76": 2.28, "O195": 2.321, "O55": 2.439, "O137": 2.445, "O47": 2.472}, "iao_charge": 1.08, "iao_charge_in_the_clean_stack": 1.1}, {"atom": "O87", "bonds_angstrom": {"La35": 2.27, "La10": 2.324, "La32": 2.33}, "bond_angles_degrees": [107.2, 118.5, 128.4], "iao_charge": -0.69, "iao_charge_in_the_clean_stack": -0.69}, {"atom": "La34", "bonds_angstrom": {"O89": 2.234, "O190": 2.438, "O62": 2.452, "O63": 2.481, "O45": 2.512, "O126": 2.942}, "iao_charge": 1.17, "iao_charge_in_the_clean_stack": 1.2}, {"atom": "O64", "bonds_angstrom": {"Si107": 1.598, "La1": 2.376, "La25": 2.573}, "bond_angles_degrees": [100.6, 119.0, 133.1], "iao_charge": -0.87, "iao_charge_in_the_clean_stack": -0.87}], "new_bonds_angstrom": {"La5–O183": 2.57, "La7–O166": 2.98, "La25–O64": 2.57, "La34–O62": 2.45, "La36–O46": 3.14, "Si102–H196": 1.48}, "broken_bonds_angstrom": {"La16–O87": 3.27, "La34–O64": 4.15}, "largest_move_of_a_host_atom_angstrom": {"within 5 Å": 1.16, "beyond": 1.2}, "included_correction_for_periodic_images_eV": 0.05, "near_atoms_angstrom": {"O183": [-0.66, -1.76, -0.97], "O77": [-0.9, 0.26, 2.4], "O43": [1.27, 1.66, 1.72], "La5": [0.04, -0.06, -2.77], "O165": [-2.94, -0.46, -0.26], "Si125": [-2.23, -1.55, -1.3], "Si123": [0.52, 0.84, 2.88], "O78": [-2.26, 1.98, -0.81], "O181": [-0.02, 2.49, -2.22], "O180": [2.72, -0.38, -1.91], "H196": [-0.12, -3.46, 0.46], "O38": [1.69, -2.71, -1.47], "Si102": [0.26, -3.41, -0.97], "O130": [1.52, -0.37, 3.25], "O186": [-2.24, -0.84, -2.78], "Si106": [-1.36, 3.1, -1.57], "Si110": [-3.54, 0.98, -0.7], "Si107": [3.1, -1.96, -1.62], "O63": [-0.57, -3.92, -2.29], "O190": [0.67, -1.42, -4.48], "O64": [4.03, -2.52, -2.79], "La25": [-4.66, -1.44, -3.17], "La34": [0.5, -3.85, -4.53], "O45": [1.18, 4.74, -4.3], "O62": [-1.74, -4.77, -4.88], "La1": [4.41, -4.69, -3.67], "O126": [3.22, -4.38, -5.51], "O89": [0.83, -3.98, -6.73], "O47": [-0.2, 4.7, -9.35], "O55": [-3.03, 3.2, -9.69], "O195": [-1.7, -3.88, -10.48], "La35": [2.05, 4.52, -10.37], "La10": [1.21, -2.91, -11.83], "La16": [-1.95, 4.89, -11.08], "La32": [0.91, 4.45, 12.14], "O87": [1.06, -5.22, -11.98], "O76": [-1.0, 3.62, -12.72], "O137": [-3.5, -5.4, -12.83]}}, "higher_forms_without_the_electronic_search": {"HSE06": [{"eV_higher": 0.05, "net_spin_moment_mu_B": 0, "new_bonds_angstrom": {"La5–O183": 2.64, "Si102–H196": 1.49}}], "r²SCAN": [{"eV_higher": 0.12, "net_spin_moment_mu_B": 0, "new_bonds_angstrom": {"La5–O183": 2.74, "La25–O64": 2.62, "La36–O46": 2.46, "Si102–H196": 1.46}, "broken_bonds_angstrom": {"La34–O64": 3.9, "O46–Si102": 2.62}}, {"eV_higher": 0.16, "net_spin_moment_mu_B": 0, "new_bonds_angstrom": {"La5–O78": 3.14, "La5–O183": 2.86, "La36–O46": 2.48, "Si102–H196": 1.46}, "broken_bonds_angstrom": {"O46–Si102": 2.71}}, {"eV_higher": 0.31, "net_spin_moment_mu_B": 0, "new_bonds_angstrom": {"La5–O38": 2.62, "La25–O185": 2.89, "La34–O38": 2.91, "Si107–H196": 1.47}, "broken_bonds_angstrom": {"La34–O62": 3.65}}, {"eV_higher": 0.41, "net_spin_moment_mu_B": 0, "new_bonds_angstrom": {"La5–H196": 2.36, "Si125–H196": 1.6}}, {"eV_higher": 0.44, "net_spin_moment_mu_B": 0, "new_bonds_angstrom": {"La1–O185": 2.9, "La31–O89": 3.09, "Si101–H196": 1.5}, "broken_bonds_angstrom": {"La19–O177": 3.2, "La20–O73": 3.33, "La34–O126": 3.5}}, {"eV_higher": 0.75, "net_spin_moment_mu_B": 0, "new_bonds_angstrom": {"Si123–H196": 1.51}}, {"eV_higher": 0.89, "net_spin_moment_mu_B": 0, "new_bonds_angstrom": {"Si93–H196": 1.52}}]}}], "agreement_of_the_functionals": {"formation_energies_of_one_sign": "3 of 3"}, "run_times": ["r²SCAN relaxation in our DFT code, 30 runs (195 to 196 atoms): 94 to 1,784 s each on 16 vCPUs (AMD EPYC, AMD EPYC 9755, Intel Xeon, Intel Xeon 6975P-C, Intel Xeon Platinum 8488C).", "search of the defect's forms with the learned potential PET-MAD, 2 runs (196 atoms): 195 to 269 s each on 16 vCPUs (AMD EPYC, Intel Xeon).", "r²SCAN single point with a search for lower states in our DFT code, 4 runs (195 to 196 atoms): 114 to 234 s each on 16 vCPUs (AMD EPYC, Intel Xeon 6975P-C).", "r²SCAN rough single points on the proposed forms in our DFT code, 8 runs (196 atoms): 104 to 166 s each on 16 vCPUs (AMD EPYC, Intel Xeon).", "relaxations with a learned potential, and not DFT, 6 runs (196 atoms): 8 to 17 s each on one shared H100.", "HSE06 relaxation in our DFT code, 6 runs (195 to 196 atoms): 438 to 1,077 s each on 16 vCPUs (AMD EPYC, Intel Xeon).", "HSE06 single point with a search for lower states in our DFT code (195 atoms): 28 s on one H200.", "HSE06 single point with a search for lower states in our DFT code, 4 runs (196 atoms): 473 to 1,028 s each on 32 vCPUs (AMD EPYC, Intel Xeon).", "HISS single point with a search for lower states in our DFT code, 3 runs (196 atoms): 549 to 639 s each on 32 vCPUs (AMD EPYC).", "HISS single point with a search for lower states in our DFT code (195 atoms): 43 s on one H200.", "TASK single point with a search for lower states in our DFT code, 4 runs (195 to 196 atoms): 116 to 341 s each on 16 vCPUs (AMD EPYC, Intel Xeon, Intel Xeon 6975P-C).", "HSE06 relaxation in our DFT code, 4 runs (390 to 391 atoms): 36 to 78 s each on one H100."]}